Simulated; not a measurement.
{"material": "Al0.75Sc0.25N with La on 16.7% of the cation sites, as a (0001) film at 0% biaxial strain", "series": ["Wurtzites with 8 La on cation sites, in a cell of 48 formula units, as a film at 0% strain: the host changes", "Al0.75Sc0.25N with 8 X on cation sites, in a cell of 48 formula units, as a film at 0% strain: the element X changes", "Al0.75Sc0.25N with n La on cation sites, in a cell of 48 formula units, as a film at 0% strain: the number n changes", "Al0.75Sc0.25N with 8 La on cation sites, in a cell of 48 formula units, as a film: the strain changes"], "method": "Plane-wave PAW DFT in our DFT code, with static nuclei, in a neutral periodic cell of 48 formula units, Al28Sc12La8N48. Structures were searched with the learned potential PET-MAD, which also proposed the steps, and relaxed on r²SCAN+rVV10's forces at the k-point (¼, ¼, ¼). Values in r²SCAN, PBEsol and LDA are each relaxed again in that functional, on its own lattice, and HSE06's are single points on the r²SCAN+rVV10 structures. Energies, gaps and charges are taken on four k-points that include Γ, after a search for lower electronic states, which also tries spin in the main method, and in the others if the gap is narrow. A gap is between the last filled and the first empty level there, a defect's included. The smooth cutoff is centred at 570 eV, or 510 eV in HSE06. The film is a bulk cell with no surfaces, whose plane is held at this strain from the same composition's stress-free wurtzite phase (positive is tensile). Its height is free. The cations are in one fixed quasi-random arrangement. Coordinations are Hoppe's effective ones, with their weighted bond lengths. The dopants' and vacancies' sites aren't searched again in the reversed state, so it can differ in energy. Uniform reversal is a climbing elastic band on which the columns of atoms along c are held in step. The atoms are otherwise free. A barrier is its top over the starting state. That top wasn't tested for a second unstable direction, so a lower way may lie beside it. The polarisation is half the charge that a reversal moves along c, by Berry phases. Those phases, and the images' and the reversed state's energies, are at (¼, ¼, ¼). The steepest slope is the field along c at which the band's own path would run downhill throughout. Nothing is relaxed in a field, so it only estimates the intrinsic coercive field. Real films switch by nuclei and moving walls, at lower fields. The free path holds no atoms, and its barrier depends on the cell's size. It was searched with PET-MAD, on which its way between the saddles rests. The other methods have only the saddle that is highest in the main one.", "known_errors": ["The checks against measurements give mean differences, for r²SCAN+rVV10 unless another method is named. Our marks were set beforehand. A value's is in brackets, and changes between compositions or stresses have to be within 50% of their size, with 80% going the right way.", "The polarisation, against the remanent one of AlScN, AlBN, AlYN, AlGdN, GaScN and ZnMgO films: 7% off on 15 values (mark 10%); the changes are 37% off; 6 of 6 go the right way. This met our marks.", "The steepest slope of a uniform reversal's energy against its polarisation, in stress-free cells, against alloy films' coercive fields: 4.0 times as large on 9 values (mark 50%). This missed our marks. In clamped AlScN it's 6 times. Films switch by nuclei and moving walls.", "That slope's relative changes, against those of coercive fields: the changes are 39% off; 12 of 14 go the right way. This met our marks.", "Barriers have no measured values. Other dopants weren't checked, nor the effects of vacancies.", "VASP's r²SCAN+rVV10 differs by 1% on 6 barriers (of 228 meV per formula unit on average).", "In undoped crystals, on 24 barriers (of 409 meV per formula unit on average), the differences from the RPA are 3% for r²SCAN+rVV10, 4% for r²SCAN, 8% for PBEsol, 4% for LDA and 2% for HSE06.", "The free path is searched twice, the second time harder, and the lower sound one is kept. ", "Our DFT code warns that the Berry phases' mesh is coarse, but 2×2×4 k-points changed 7 polarisations by 0.2% at most.", "Another quasi-random arrangement of the dopants changed 12 uniform barriers by 4% on average, and 19 meV per formula unit at most."], "starting_state": {"r²SCAN+rVV10": {"a_A": 3.364, "c_A": 5.207, "c_over_a": 1.548, "mean_u": 0.3928, "least_and_most_buckling_of_a_column_A": [0.22, 0.75], "volume_per_cation_site_A3": 25.51, "by_element": {"Al": {"coordination": 3.9, "bond_A": 1.923, "bader_charge_e": 2.48}, "La": {"coordination": 4.1, "bond_A": 2.344, "bader_charge_e": 1.8}, "Sc": {"coordination": 4.0, "bond_A": 2.107, "bader_charge_e": 1.88}, "N": {"coordination": 3.4, "bond_A": 1.971, "bader_charge_e": -2.21}}, "mean_stress_in_the_plane_GPa": 0.0}, "gap_eV": {"r²SCAN+rVV10": 2.5, "HSE06": 3.28}}, "uniform_reversal": {"by the layered hexagonal structure": {"motion": "Each buckled layer flattens, and buckles the other way.", "barrier_meV_per_formula_unit": {"r²SCAN+rVV10": 307.1, "r²SCAN": 307.0, "PBEsol": 270.0, "LDA": 274.1, "HSE06": 306.7}, "polarisation_uC_per_cm2": {"r²SCAN+rVV10": 104.1, "r²SCAN": 104.0, "PBEsol": 102.4, "LDA": 103.7}, "steepest_slope_as_a_field_there_and_back_MV_per_cm": {"r²SCAN+rVV10": [26.9, 28.7], "r²SCAN": [27.4, 29.5], "PBEsol": [22.8, 25.7], "LDA": [23.1, 27.1]}, "reversed_state's_energy_meV_per_formula_unit": {"r²SCAN+rVV10": -7.7, "r²SCAN": -7.8, "PBEsol": -6.5, "LDA": -6.6}, "r²SCAN+rVV10": {"anions'_mean_travel_against_the_cations_A": 1.115, "effective_charge_of_an_anion_over_that_travel_e": -2.97, "images": {"charge_switched_uC_per_cm2": [0.0, 1.0, 6.0, 22.7, 49.3, 78.1, 106.4, 132.1, 158.8, 182.5, 199.4, 206.4, 208.1], "energy_meV_per_formula_unit": [0.0, 3.5, 21.4, 82.8, 189.8, 276.3, 306.5, 280.5, 200.4, 99.3, 28.1, -1.1, -7.7], "largest_force_left_eV_per_A": 0.05}}, "top": {"r²SCAN+rVV10": {"a_A": 3.364, "c_A": 4.96, "c_over_a": 1.475, "mean_u": 0.5019, "least_and_most_buckling_of_a_column_A": [-0.04, 0.08], "volume_per_cation_site_A3": 24.3, "by_element": {"Al": {"coordination": 3.5, "bond_A": 1.87, "bader_charge_e": 2.48}, "La": {"coordination": 3.8, "bond_A": 2.311, "bader_charge_e": 1.77}, "Sc": {"coordination": 4.0, "bond_A": 2.068, "bader_charge_e": 1.85}, "N": {"coordination": 3.1, "bond_A": 1.92, "bader_charge_e": -2.21}}, "mean_stress_in_the_plane_GPa": -14.4}, "gap_eV": {"r²SCAN+rVV10": 1.88, "HSE06": 2.56}}}}, "lowest_free_path_found": {"search": "PET-MAD relaxed 10 paths, towards 1 reversed state. The one that was kept, by its r²SCAN+rVV10 top, began as the route by the layered hexagonal structure, taken by single columns. It has 15 high summits in PET-MAD, of which r²SCAN+rVV10 refined 2.", "barrier_meV_per_formula_unit": {"r²SCAN+rVV10": 27.3, "r²SCAN": 23.2, "PBEsol": 30.3, "LDA": 31.5, "HSE06": 22.7}, "PET-MAD": {"deepest_well_on_the_way_under_both_polar_states_meV_per_formula_unit": 27}, "r²SCAN+rVV10": {"barrier_eV_per_cell": 1.31, "barrier_over_the_lowest_uniform_one": 0.09, "columns_at_the_top": {"under a fifth of the way": 10, "on their way": 1, "over four fifths of the way": 13}}, "top": {"r²SCAN+rVV10": {"a_A": 3.364, "c_A": 5.296, "c_over_a": 1.574, "mean_u": 0.5126, "least_and_most_buckling_of_a_column_A": [-0.84, 0.79], "volume_per_cation_site_A3": 25.95, "by_element": {"Al": {"coordination": 3.9, "bond_A": 1.907, "bader_charge_e": 2.48}, "La": {"coordination": 4.1, "bond_A": 2.372, "bader_charge_e": 1.83}, "Sc": {"coordination": 4.0, "bond_A": 2.119, "bader_charge_e": 1.89}, "N": {"coordination": 3.3, "bond_A": 1.958, "bader_charge_e": -2.22}}, "mean_stress_in_the_plane_GPa": -0.2}, "gap_eV": {"r²SCAN+rVV10": 2.39, "HSE06": 3.16}}}, "changes": {"from": "Al0.75Sc0.25N with La on 16.7% of the cation sites, stress-free", "the barrier to uniform reversal by the layered hexagonal structure, in meV per formula unit": {"r²SCAN+rVV10": 124.6, "r²SCAN": 117.7, "PBEsol": 129.6, "LDA": 135.7, "HSE06": 128.6, "methods_agree_on_the_sign": "yes"}, "the barrier on the lowest free path found, in meV per formula unit": {"r²SCAN+rVV10": 3.4, "r²SCAN": 4.9, "PBEsol": 4.6, "LDA": 3.3, "HSE06": 5.5, "methods_agree_on_the_sign": "yes", "note": "The other case's record lists a doubt on this."}, "the polarisation that reverses by the layered hexagonal structure, in μC/cm²": {"r²SCAN+rVV10": -0.1, "r²SCAN": -0.1, "PBEsol": -0.2, "LDA": -0.3, "methods_agree_on_the_sign": "too close to tell"}}, "r²SCAN+rVV10_structure_at_the_top_by_the_layered_hexagonal_structure": {"cell_A": [[10.091, 0.0, 0.0], [0.0, 11.652, 0.0], [0.0, 0.0, 9.92]], "fractional_positions": {"Al": "0.9934 0.0021 0.0072; 0.1551 0.2502 0.9839; 0.0010 0.1574 0.2153; 0.1908 0.4066 0.2128; 0.9954 0.9913 0.4369; 0.9884 0.1426 0.7287; 0.0237 0.4989 0.0155; 0.1652 0.9299 0.1974; 0.0295 0.5051 0.4394; 0.1518 0.7637 0.4747; 0.9981 0.6813 0.7388; 0.1534 0.9266 0.7506; 0.3354 0.1685 0.2086; 0.5111 0.4013 0.2413; 0.5096 0.2440 0.4636; 0.3454 0.5031 0.0083; 0.4792 0.7544 0.0060; 0.4928 0.9286 0.1972; 0.4752 0.7510 0.4299; 0.4882 0.9256 0.7574; 0.8521 0.2427 0.0115; 0.6639 0.1690 0.1863; 0.8360 0.2503 0.4249; 0.6739 0.1589 0.7667; 0.8184 0.7521 0.9652; 0.8165 0.9250 0.1963; 0.6747 0.4827 0.4452; 0.8378 0.9185 0.7597", "La": "0.1612 0.2417 0.4734; 0.2199 0.4220 0.7464; 0.9729 0.6880 0.2326; 0.6738 0.0180 0.4855; 0.8901 0.3970 0.7094; 0.6901 0.4951 0.9487; 0.8035 0.7350 0.5048; 0.6189 0.6650 0.7216", "Sc": "0.1503 0.7517 0.9710; 0.3196 0.0071 0.9765; 0.4961 0.2560 0.9759; 0.3345 0.9857 0.4766; 0.3300 0.1648 0.7366; 0.5292 0.3993 0.6747; 0.3100 0.6725 0.2197; 0.3589 0.5161 0.4404; 0.3058 0.6785 0.7122; 0.6647 0.9968 0.9777; 0.8559 0.4102 0.2228; 0.6360 0.6631 0.2158", "N": "0.9918 0.9932 0.2123; 0.1721 0.2442 0.2194; 0.9687 0.1457 0.4358; 0.1859 0.4347 0.4645; 0.9928 0.9923 0.7344; 0.1340 0.2325 0.7385; 0.0057 0.1598 0.0134; 0.1849 0.4157 0.0003; 0.0398 0.4945 0.2195; 0.1619 0.7770 0.1972; 0.0150 0.6597 0.4877; 0.1504 0.9188 0.4650; 0.0545 0.5360 0.7383; 0.1407 0.7736 0.7531; 0.9697 0.6549 0.9872; 0.1485 0.9281 0.9856; 0.3288 0.0099 0.2126; 0.4980 0.2439 0.1987; 0.3677 0.1566 0.4859; 0.5122 0.3985 0.4477; 0.3219 0.9942 0.7412; 0.5167 0.2321 0.7417; 0.3156 0.1795 0.9629; 0.4911 0.4226 0.9719; 0.3529 0.4882 0.2276; 0.4736 0.7709 0.2105; 0.3088 0.6896 0.4518; 0.4997 0.8968 0.4713; 0.4119 0.5311 0.7232; 0.4532 0.7797 0.7291; 0.3275 0.6597 0.9876; 0.4880 0.9128 0.9864; 0.6569 0.0101 0.2077; 0.8332 0.2348 0.2130; 0.6759 0.2085 0.4680; 0.8693 0.4138 0.4388; 0.6630 0.9925 0.7570; 0.8334 0.2105 0.7269; 0.6858 0.1759 0.9855; 0.8864 0.3960 0.9894; 0.6721 0.4801 0.2303; 0.7787 0.7759 0.2171; 0.6000 0.6356 0.4366; 0.8538 0.9078 0.4694; 0.6965 0.4846 0.6604; 0.8384 0.7602 0.7588; 0.6460 0.6888 0.9849; 0.8415 0.9133 0.9901"}}, "run_times": ["one route's r²SCAN+rVV10 relaxations and elastic bands in our DFT code, with starts and steps from PET-MAD (96 atoms): 2,186 s on 8 vCPUs (Intel Xeon).", "a search for paths with PET-MAD, and its r²SCAN+rVV10 saddles in our DFT code, 2 runs (96 atoms): 2,877 to 4,701 s each on 16 vCPUs (AMD EPYC, Intel Xeon).", "r²SCAN+rVV10 single points in our DFT code, with a search for lower electronic states and Bader charges (96 atoms): 1,163 s on 8 vCPUs (Intel Xeon).", "the phases, bands and saddle relaxed again in r²SCAN, in our DFT code, with steps from PET-MAD (96 atoms): 913 s on 8 vCPUs (Intel Xeon).", "r²SCAN single points in our DFT code, with a search for lower electronic states (96 atoms): 646 s on 8 vCPUs (Intel Xeon).", "the phases, bands and saddle relaxed again in PBEsol, in our DFT code, with steps from PET-MAD (96 atoms): 900 s on 8 vCPUs (AMD EPYC).", "PBEsol single points in our DFT code, with a search for lower electronic states (96 atoms): 97 s on 8 vCPUs (Intel Xeon).", "the phases, bands and saddle relaxed again in LDA, in our DFT code, with steps from PET-MAD (96 atoms): 973 s on 8 vCPUs (Intel Xeon).", "LDA single points in our DFT code, with a search for lower electronic states (96 atoms): 78 s on 8 vCPUs (Intel Xeon).", "HSE06 single points in our DFT code, with a search for lower electronic states (96 atoms): 3,765 s on 16 vCPUs (Intel Xeon).", "r²SCAN+rVV10 single points in our DFT code, with a search for lower electronic states and Berry phases (96 atoms): 800 s on 8 vCPUs (Intel Xeon).", "r²SCAN single points in our DFT code, with a search for lower electronic states and Berry phases (96 atoms): 788 s on 8 vCPUs (Intel Xeon).", "PBEsol single points in our DFT code, with a search for lower electronic states and Berry phases (96 atoms): 302 s on 8 vCPUs (Intel Xeon).", "LDA single points in our DFT code, with a search for lower electronic states and Berry phases (96 atoms): 119 s on 8 vCPUs (AMD EPYC)."]}